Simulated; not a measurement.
{"formula": "C12H10Dy2O16", "space_group": "P-1", "property": "point defect", "of": {"defect": "O vacancy", "site": ["O", "2i", 0.0226, 0.8227, 0.5106]}, "method": {"name": "r²SCAN+rVV10 supercell at one k-point, searched from several starting structures in PBEsol, corrected for its size, and set against HSE06's band edges", "program": "VASP 6.6.1, with our DFT code for the band edges and the permittivity, and pydefect 0.10.1 for the correction", "known_error": "Seven anion vacancies' levels were 0.6 eV from measured ones on average; formation energies were 0.5 eV off for Schottky and Frenkel pairs, nearly all in halides, and a like calculation of neutral oxygen vacancies was 0.8 eV off."}, "notes": ["The remaining notes are on the crystal's structure and ground state.", "Dy is calculated as trivalent, with its 4f electrons held in the core, so their moment and levels are left out. Its PAW file is pslibrary's, regenerated with an added f projector that was set by agreement with VASP.", "The gap in r²SCAN+rVV10 is usually too narrow, but the 4f levels that are left out, above all Pr's and Tb's, can really lie inside a wide gap, and make the real one narrower still."], "caution": "Some of these results are doubtful; see the notes after them.", "structure": {"cell": {"a": 6.016, "b": 8.541, "c": 8.862, "alpha": 110.51, "beta": 111.39, "gamma": 90.85}, "sites": [["Dy", "2i", 0.1937, 0.1473, 0.314], ["H", "2i", 0.0155, 0.1622, 0.6003], ["H", "2i", 0.1723, 0.7747, 0.5361], ["H", "2i", 0.2856, 0.8645, 0.9704], ["H", "2i", 0.2493, 0.5187, 0.171], ["H", "2i", 0.3121, 0.7765, 0.7881], ["C", "2i", 0.1808, 0.2061, 0.9361], ["C", "2i", 0.3519, 0.3555, 0.97], ["C", "2i", 0.3624, 0.5109, 0.0979], ["C", "2i", 0.3874, 0.5356, 0.51], ["C", "2i", 0.4919, 0.3439, 0.8714], ["C", "2i", 0.493, 0.8212, 0.2594], ["O", "2i", 0.0226, 0.8227, 0.5106], ["O", "2i", 0.041, 0.1212, 0.7787], ["O", "2i", 0.1802, 0.173, 0.0627], ["O", "2i", 0.1996, 0.8183, 0.8425], ["O", "2i", 0.1909, 0.4385, 0.4275], ["O", "2i", 0.4159, 0.9357, 0.2031], ["O", "2i", 0.4566, 0.1685, 0.5872], ["O", "2i", 0.4245, 0.6904, 0.609]], "relaxed_in": "r²SCAN+rVV10", "starting_structure": "a measured one from the Crystallography Open Database"}, "values": {"host_band_gap_eV": 4.71, "stable_charges": [2, 0], "transition_levels": [{"charges": "+2/0", "above_valence_band_eV": 2.04, "below_conduction_band_eV": 2.67}], "formation_energy_with_fermi_level_at_valence_band_top_eV": {"+2": -2.53, "+1": 0.4, "0": 1.54}, "formation_energy_with_fermi_level_in_mid_gap_eV": 1.54, "growth_for_these_energies": {"chemical_potentials_from_elements_at_0_K_eV": {"O": -2.08}, "in_equilibrium_with": ["the phases into which the crystal would decompose, in its place", "elemental C", "solid CO₂ from the Materials Project", "solid H₂O from the Materials Project"]}}, "ground_state": {"method": "r²SCAN+rVV10", "program": "our DFT code", "energy_above_hull_meV_per_atom": 85, "magnetic_order_without_4f_moments": "none"}, "notes_on_the_results": {"notes": ["Charges from +2 to −2 were calculated, in a supercell of 120 atoms whose images lie 9.9 Å apart. There, at one mean-value k-point, away from Γ, VASP relaxed 17 defect structures with PBEsol, and then, with r²SCAN+rVV10, the best at each charge that the defect held. A relaxation stops, often at its first step in the second functional, once it is predicted to gain under 4 meV more in the first or 8 meV in the second, and that gain is counted. One that runs out of steps may have up to 50 meV left. The size correction (after Kumagai and Oba) uses a static permittivity of 4.2 to 6.7 by axis. Of three sites it is on the one that is lowest at a charge of 0, by 1.42 and 1.48 eV in PBEsol. Its other charges were started only there, and on another site its levels may differ. Of the eight sites that O has, only three were calculated.", "Aligned by the mean electrostatic potential, HSE06's valence-band top lies 0.67 eV below r²SCAN+rVV10's, and its conduction-band bottom 0.42 eV above r²SCAN+rVV10's, whose gap is 3.62 eV with the supercell's settings. The 4f electrons of Dy are held in the core, so any band edge, level or trapping that they would bring is left out. Unless it is said below, a deep level stays put while those edges move, so its depth changes by that edge's shift.", "The level (+2/0) takes more than one electron at once (negative U), and there the charge +1 lies 0.90 eV higher.", "At a charge of 0, its 2 nearest H (at first 0.98 Å away) move about 0.55 Å inwards, and two H have formed a bond of 0.74 Å. At a charge of +2, one H atom nearby moves 1.4 Å away from the site, and then has 1 O at 1.00 Å, while 2 other H atoms move 0.7 Å, and 4 atoms have between them formed 2 H–O bonds of 1.00 Å.", "By these energies the crystal can't form from H₂ and O₂ at 1000 K and 1 bar (−0.71 eV for H and −1.10 eV for O), so, of the growths that its competing phases allow, the one that needs the least of those gases is taken, whether or not it is the best. These energies put the crystal 85 meV per atom above its competing phases of other formulas, so it is taken as level with them, which narrows the chemical potentials' range or fixes them.", "With the Fermi level less than 1.27 eV above the valence-band top its energy is below zero, so it would form until it had pushed the Fermi level back. No growth is in equilibrium with so unstable a crystal. Its own atoms' chemical potentials are on average 0.08 eV higher than those that are used, and one element's may be many times that, which would shift the formation energies, but not the levels.", "Only the nearest neighbours are listed, so longer bonds may be left out. HSE06 often makes so wide a gap too narrow, by a few tenths of an eV or, in the widest, by over 2 eV, so levels may lie further from one edge or both than is given, and one just inside the true gap may be missed. The edges' error also passes into the formation energies of charged states, and of those with a shallow or localised carrier."]}, "run_times": {"this_property": ["Our DFT code, r²SCAN single point, 2 runs (40 atoms): 8 s (36 k-points) and 19 s (120 k-points) on 16 vCPUs (AMD EPYC).", "Our DFT code, r²SCAN single point with band energies, 3 runs (40 atoms): from 11 s (36 k-points, bands at 37 k-points) to 18 s (36 k-points, bands at 113 k-points) on 16 vCPUs, summing to 43 s.", "Our DFT code, HSE06 single point with band energies (40 atoms, 18 k-points, bands at 3 k-points): 2.6 min on 16 vCPUs (AMD EPYC).", "Our DFT code, r²SCAN DFPT Γ-point phonons, permittivity and Born charges with their ground state (40 atoms, 36 k-points): 35 min on 16 vCPUs (AMD EPYC).", "pydefect, finite-size charge corrections, 13 runs: 2 to 4 s each on 4 vCPUs, summing to 36 s.", "Its runs, timed or not, include those on the perfect crystal, and any on an element, but not those behind its hull of competing phases."]}}